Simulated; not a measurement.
{"formula": "Rb2NiRhF6", "space_group": "I4/mmm", "property": "effective masses", "method": {"name": "r²SCAN+U without spin–orbit coupling or phonons, as the bare bands' conductivity masses, averaged over each edge's carriers at 300 K", "program": "The DFT code and BoltzTraP2 26.3.1", "known_error": "We have no test on magnets, whose masses depend strongly on the functional and the U."}, "notes": ["A carrier's mass is the harmonic mean over directions.", "The distance to the next band is the least at one k-point, among the states within 0.1 eV of the edge.", "The moments are held in their order, which a real crystal may have lost at 300 K. Another order, even of nearly the same energy, can halve or double a heavy mass.", "Values are capped at 50 mₑ. A heavier mass is only rough, and the interpolation's noise can make it far too light.", "These masses can depend strongly on the U, and with the same U two codes differed by a quarter in one of our tests. Real carriers in such a crystal may hop as small polarons, which are left out.", "The remaining notes are on the crystal's structure and ground state.", "r²SCAN+U can choose the wrong magnetic order, or give one to a crystal that really has none."], "caution": "Some of these results are doubtful; see the notes after them.", "structure": {"cell": {"a": 5.955, "c": 8.152}, "sites": [["Rb", "4d", 0, 0.5, 0.25], ["Ni", "2a", 0, 0, 0], ["Rh", "2b", 0, 0, 0.5], ["F", "4e", 0, 0, 0.2518], ["F", "8h", 0.2371, 0.2371, 0]], "relaxed_in": "r²SCAN+U (U = 2.4 eV on Ni)", "starting_structure": "a calculated one from the Alexandria database"}, "values": {"electron_mass_mₑ": 2.8, "electron_masses_by_direction_mₑ": {"in the ab plane": 1.9, "along c": "over 50"}, "electron_density_of_states_mass_mₑ": 4.0, "effective_density_of_conduction_states_at_300_K_per_cm3": 2e+20, "distance_to_the_next_conduction_band_of_its_spin_eV": 0.43, "hole_mass_mₑ": 2.1, "hole_masses_by_direction_mₑ": {"in the ab plane": 1.4, "along c": "over 50"}, "hole_density_of_states_mass_mₑ": 4.9, "effective_density_of_valence_states_at_300_K_per_cm3": 2.7e+20, "distance_to_the_next_valence_band_of_its_spin_eV": 0.36}, "ground_state": {"method": "r²SCAN+U", "program": "dft", "energy_above_hull_meV_per_atom": 91, "magnetic_order": "antiferromagnetic"}, "notes_on_the_results": {"notes": ["Electrons: 1.87 mₑ in the ab plane and 64 along c, with a harmonic mean of 2.76. Their density-of-states mass, with all bands and valleys, is 3.96 mₑ. At the edge's own wavevector, the next band of its spin lies 0.51 eV higher. Among the states within 0.1 eV of the edge, that vertical distance falls to about 0.43 eV.", "Holes: 1.38 mₑ in the ab plane and 150 along c, with a harmonic mean of 2.05. Their density-of-states mass, with all bands and valleys, is 4.90 mₑ. At the edge's own wavevector, the next band of its spin lies 0.52 eV lower. Among the states within 0.1 eV of the edge, that vertical distance falls to about 0.36 eV.", "The gap of these bands, 0.94 eV, is well under HSE06's, 2.76, but HSE06 can overstate the gaps of such compounds, so either may be the nearer.", "The magnetic cell is twice as large as the crystal's primitive cell. That folds the bands, so the next band can be the same one, brought from another wavevector.", "The remaining notes are on the crystal's structure and ground state.", "The crystal has moments on Rh, which has no U, and in our tests on such compounds the gap in r²SCAN+U was typically a third of HSE06's.", "The ground state leaves out spin–orbit coupling, which is strong on Rh, and can change or remove the moments, and with them the order and any gap."]}, "run_times": {"this_property": ["r²SCAN+U single point with band energies, 5 runs (20 atoms, 150 k-points, spin-polarised): from 31 s (bands at 30 k-points) to 68 s (bands at 320 k-points) on 16 vCPUs (Intel Xeon), summing to 3.8 min.", "BoltzTraP2, band interpolation and Boltzmann transport (20 atoms, 10 bands, 321 irreducible k-points): 4 s on 4 vCPUs (AMD EPYC).", "Together these used 60 vCPU-minutes."]}}